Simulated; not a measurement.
{"formula": "Cu6Hg3As4S12", "space_group": "R3", "property": "point defect", "of": {"defect": "Cu on Hg's site"}, "method": {"name": "HSE06 supercell at one k-point, with the atoms held where r²SCAN left them after a search in PBEsol, and corrected for its size", "program": "VASP 6.6.1, with our DFT code for the band gap and the permittivities, our DFT code for the step to the valence-band top, and pydefect 0.10.1 for the correction", "known_error": "This sort of defect wasn't checked systematically, but donors' levels deeper than 0.1 eV were 0.3 eV from measured ones on average, and anion vacancies' 0.5 eV. Any check of this hybrid's levels against measurement, here or in the notes, used r²SCAN's step from the supercell's highest filled level to the valence-band top. None was repeated with the hybrid's own step, which is used here. That step is calculated in our DFT code, and is taken to be the same in VASP."}, "notes": ["Charges from +1 to −3 were calculated, in a supercell of 50 atoms whose images lie 10.1 Å apart. There, at one mean-value k-point, away from Γ, VASP relaxed 16 defect structures with PBEsol, and then, with r²SCAN, the best at each charge that the defect held. A relaxation stops, often at its first step in the second functional, once it is predicted to gain under 4 meV more in the first or 8 meV in the second, and that gain is counted. One that runs out of steps may have up to 50 meV left. The size correction (after Kumagai and Oba) uses a static permittivity of 15.3 to 15.5 by axis, from our DFT code's perturbation theory with r²SCAN. That functional gives this crystal a direct gap of only 0.53 eV, so the permittivity is a rough one, from a coarse k-mesh that avoids the points of high symmetry.", "Where Cu has a partly filled d or f shell, its levels are less sure, since its structures and spins come from semilocal functionals, and a hybrid too can misplace such a shell.", "Only the nearest neighbours are listed, so longer bonds may be left out.", "A shallow level's depth isn't the hybrid's own, since the model takes its mass and permittivity from the study in r²SCAN.", "The remaining notes are on the crystal's structure and ground state.", "r²SCAN puts Cu's and Ag's filled d levels too high, so such a compound's gap is typically 0.6 to 1.1 eV too narrow, and can close."], "values": {"host_band_gap_eV": 1.25, "stable_charges": [0, -1], "transition_levels": [{"charges": "0/-1", "above_valence_band_eV": 0.04, "below_conduction_band_eV": 1.21, "kind": "shallow acceptor"}]}, "structure": {"cell": {"a": 13.78, "c": 9.332}, "sites": [["Cu", "9b", 0.0347, 0.5964, 0], ["Cu", "9b", 0.0515, 0.1551, 0.6728], ["Hg", "9b", 0.109, 0.3638, 0.9971], ["As", "3a", 0, 0, 0.3093], ["As", "9b", 0.1698, 0.1164, 0.9906], ["S", "9b", 0.0386, 0.6099, 0.754], ["S", "9b", 0.0588, 0.1665, 0.4266], ["S", "9b", 0.11, 0.3448, 0.7197], ["S", "9b", 0.1933, 0.1295, 0.7486]], "relaxed_in": "r²SCAN", "starting_structure": "a measured one from the Crystallography Open Database"}, "ground_state": {"method": "r²SCAN", "program": "our DFT code", "energy_above_hull_meV_per_atom": 29, "magnetic_order": "none"}, "notes_on_the_results": {"notes": ["VASP then ran HSE06 on four of the defect's structures and on the perfect cell, with the atoms held. Those are the states that were stable in r²SCAN or might become so, with any other spin that lay lowest in PBEsol but that neither of the two could hold, and the hybrid hasn't tested any other charge. The valence-band top is the perfect cell's highest level, moved by HSE06's own step from its k-point to the true top, and the gap of 1.2 eV is HSE06's by our DFT code. These values leave out spin–orbit coupling, which hardly changes the ground state's gap. The step from the perfect cell's highest filled level to the valence-band top is 0.28 eV, by two HSE06 runs in our DFT code on r²SCAN's structures: the perfect supercell at its one k-point, and the crystal's own cell on a k-mesh. Having only one k-point shifts that level, usually downwards through the exact exchange, and counting the step from it cancels that error.", "As the Fermi level rises through the gap, the defect's charge goes from 0 to −1. (0/−1) is shallow: no deeper state of its hole was found, and a hydrogen-like model with a calculated band mass of 0.71 free-electron masses binds it by roughly 0.041 eV. No positive state was found to be stable in the gap.", "Counting from the valence-band top, the study from r²SCAN's energies, in the same gap, has (0/−1) shallow, about 0.041 eV from the valence-band top by a hydrogen-like model.", "At a charge of −1, it has 4 S at 2.33 to 2.36 Å, where Hg had 4 S at 2.54 to 2.60 Å."]}, "run_times": {"this_property": ["Our DFT code, HSE06 single point with band energies (25 atoms, 28 k-points, bands at 2 k-points): 4.8 min on 16 vCPUs (AMD EPYC).", "Our DFT code, r²SCAN single point with band energies (25 atoms, 54 k-points, bands at 4 k-points): 15 s on 16 vCPUs (AMD EPYC).", "Our DFT code, r²SCAN DFPT permittivity and Born charges with their ground state (25 atoms, 3×3×3 k-mesh): 11 min on 16 vCPUs (AMD EPYC).", "Our DFT code, r²SCAN DFPT Γ-point phonons with their ground state (25 atoms, 3×3×3 k-mesh): 2.9 min on 16 vCPUs (AMD EPYC).", "pydefect, finite-size charge corrections, 20 runs: 2 to 3 s each on 4 vCPUs, summing to 45 s.", "Our DFT code, HSE06 single point of the perfect supercell for the step to the valence-band top (50 atoms, 1 k-point): 24 s on 16 vCPUs (Intel Xeon).", "Our DFT code, HSE06 single point with band edges for the step to the valence-band top (25 atoms, 64 k-points): 1.9 min on 16 vCPUs (Intel Xeon).", "Its runs, timed or not, include those on the perfect crystal, and the semilocal search for the defect's structures."]}}